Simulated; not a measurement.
{"molecule": "SnCl3(NC4H8)", "what": "The cross section and rate for the ionisation of trichloro(pyrrolidino)tin by electrons, with its polarisability, in the gas", "formula": "C4H8Cl3NSn", "ligands": {"NC4H8": "pyrrolidino"}, "about": "Each species is calculated as one molecule in vacuum, in its lowest form found. Molecules are chosen to fill series, and some have never been made.", "series": ["The ions of MCl3(NC4H8), in the gas", "The ions of SnCl3X, in the gas"], "method": {"structure": "The lowest form found of the neutral, a singlet, from starts that the learned potential OrbMol-v2 proposed. It was relaxed in ωB97X-D3(BJ), in PySCF.", "cross_section": "The binary-encounter-Bethe (BEB) model of Kim and Rudd (Phys. Rev. A 50, 3954), a formula with no fitted constant, on the binding and kinetic energies of Hartree–Fock orbitals from PySCF 2.15.1. Those are in def2-TZVP. The level with the largest share (98%) of the orbital that ωB97X-D3(BJ)'s ion lacks is moved to ωB97M-V's vertical ionisation energy, as is any that lies above that, and the others keep Hartree–Fock's energies, which are often too deep. The rates depend strongly on those levels, so they're rougher than the peak. It's the total over all the ions that a collision gives, but leaves out excitation followed by autoionisation. Orbitals of like energies are listed together. Atoms beyond Ne have that basis uncontracted, and SBKJC core potentials, after Huo and Kim (Chem. Phys. Lett. 319, 576). Ionisation from those cores is left out.", "on_G₀W₀'s_levels": "The same sum, on ωB97X-D3(BJ)'s orbitals in that basis, with their binding energies from PySCF's G₀W₀ (density-fitted, by analytic continuation), and with no level moved. Each estimates a band of the photoelectron spectrum, without spin–orbit coupling, though beyond about 20 eV a real band often breaks up into satellites. Levels that DFT puts deeper than 40 eV only keep DFT's energies, and are marked so. A level's make-up is Löwdin's, in the free atoms' orbitals.", "dipole_and_polarisability": "ωB97M-V without its VV10 term, in PySCF, with all electrons in x2c-TZVPPall and diffuse functions. The polarisability is the electronic part alone, from the dipole in small static fields."}, "checks_against_measurements": ["On 13 measured peak cross sections of main-group molecules (etchants, CO2 and halides of Si, Ga, Ge and Sn), BEB on Hartree–Fock's levels is off by a mean of 1.54 Å² (20.6%), and it misses the limits that were set beforehand (20% in values, 50% in their differences, and 85% of those with the right sign). Its mean signed error is -9.8%, and its largest is 3.71 Å². Its differences between related molecules are 38% off, and 10 of the 11 that are clearly not zero have the right sign. On those 13, BEB on G₀W₀'s levels is off by 22.7%, and misses the limits too. On 7 more (alcohols, oxides of nitrogen and C2H2), which are too few to judge, the two are off by 12.5% and 20.6%, or 16.1% and 19.5% with a rough value for SiMe4.", "The rates, and the cross sections away from the peak, aren't checked.", "On 240 measured photoelectron bands up to 20 eV, of 50 small closed-shell molecules with no metal (matched in order), G₀W₀ is off by a mean of 0.24 eV (1.6%) and at most 1.0 eV, which passes the limit of 3% that was set beforehand. On 58 measured first bands of closed shells, many with heavy atoms, G₀W₀ is off by a mean of 0.15 eV (1.3%) and at most 0.5 eV, which passes the limit of 3% that was set beforehand. Radicals' aren't checked.", "On 16 measured polarisabilities (of hydrides, halides, three metallocenes and OsO4), ωB97M-V is off by a mean of 0.31 Å³ (3.6%), which passes the limit of 6% that was set beforehand, as do its trends. It had no case like this one, so this counts as unchecked."], "vertical_ionisation_energy_eV": {"ωB97M-V": 8.9, "PBE0-D3(BJ)": 8.74, "r²SCAN-D4": 8.65, "B2GP-PLYP-D3(BJ)": 8.94}, "Hartree–Fock_orbitals_[binding_eV,kinetic_eV,electrons]": [[10.4, 41.0, 2, "moved to the ionisation energy"], [12.6, 33.0, 2], [12.7, 24.1, 6], [12.9, 29.7, 2], [13.1, 23.4, 4], [13.5, 32.8, 4], [14.1, 28.0, 2], [14.5, 21.7, 2], [14.5, 29.4, 2], [14.8, 28.6, 2], [15.7, 28.0, 2], [16.6, 29.4, 2], [17.1, 22.7, 2], [18.4, 24.0, 2], [19.3, 24.0, 2], [22.0, 36.2, 4], [27.1, 37.6, 2], [28.0, 39.5, 2], [29.5, 14.6, 4], [30.2, 13.5, 2], [33.5, 42.9, 2], [306.2, 436.0, 8], [423.7, 602.0, 2]], "BEB_cross_section_Å²": {"10 eV": 0.164, "12 eV": 0.468, "15 eV": 2.4, "20 eV": 7.73, "30 eV": 15.5, "50 eV": 22.0, "70 eV": 23.4, "100 eV": 22.7, "200 eV": 17.9, "500 eV": 10.4, "1000 eV": 6.25}, "its_peak": {"eV": 74, "Å²": 23.4}, "BEB_rate_coefficient_for_Maxwellian_electrons_m³_per_s": {"kT = 2 eV": {"value": 4.1e-16, "with_the_methods'_highest_and_lowest_ionisation_energies": [4e-16, 4.5e-16]}, "kT = 3 eV": {"value": 3.7e-15, "with_the_methods'_highest_and_lowest_ionisation_energies": [3.7e-15, 3.8e-15]}, "kT = 5 eV": {"value": 2.7e-14, "with_the_methods'_highest_and_lowest_ionisation_energies": [2.7e-14, 2.7e-14]}, "kT = 10 eV": {"value": 1.5e-13, "with_the_methods'_highest_and_lowest_ionisation_energies": [1.5e-13, 1.5e-13]}}, "on_G₀W₀'s_levels": {"G₀W₀_levels_[binding_eV,kinetic_eV,electrons,make-up]": [[9.3, 42.2, 2, "67% N 2p"], [11.8, 32.8, 2, "55% Cl 3p, 23% N 2p"], [12.0, 25.0, 6, "89% Cl 3p"], [12.1, 28.7, 2, "34% C 2p, 34% H 1s"], [12.3, 23.3, 4, "94% Cl 3p"], [12.6, 33.9, 4, "69% C 2p"], [13.1, 28.7, 2, "41% Cl 3p, 27% C 2p"], [13.5, 33.5, 2, "35% C 2p, 25% Cl 3p"], [13.7, 22.3, 2, "70% Cl 3p"], [13.9, 24.9, 2, "53% Cl 3p"], [14.5, 27.7, 2, "48% C 2p, 24% H 1s"], [15.4, 30.6, 2, "55% C 2p, 26% H 1s"], [15.9, 24.1, 2, "35% Cl 3p, 29% C 2p"], [17.0, 24.2, 2, "62% C 2p, 23% H 1s"], [17.7, 23.7, 2, "25% C 2p, 20% N 2p"], [19.6, 36.7, 2, "30% C 2s, 29% C 2p"], [19.8, 37.2, 2, "28% C 2p, 25% C 2s"], [23.7, 38.6, 2, "53% C 2s, 22% H 1s"], [24.3, 40.5, 2, "44% C 2s, 20% C 2p"], [24.9, 14.7, 4, "88% Cl 3s"], [25.6, 13.5, 2, "79% Cl 3s"], [28.5, 43.2, 2, "35% N 2s, 32% C 2s"], [280.3, 435.5, 8, "99% C 1s", "DFT's"], [392.5, 601.4, 2, "100% N 1s", "DFT's"]], "BEB_cross_section_Å²": {"10 eV": 0.0977, "12 eV": 0.407, "15 eV": 3.46, "20 eV": 9.63, "30 eV": 18.3, "50 eV": 25.2, "70 eV": 26.4, "100 eV": 25.4, "200 eV": 19.7, "500 eV": 11.3, "1000 eV": 6.82}, "its_peak": {"eV": 70, "Å²": 26.4}, "BEB_rate_coefficient_for_Maxwellian_electrons_m³_per_s": {"kT = 2 eV": 5e-16, "kT = 3 eV": 4.7e-15, "kT = 5 eV": 3.3e-14, "kT = 10 eV": 1.8e-13}, "agreement": "Its first level, at 9.26 eV, is 4% above ωB97M-V's vertical ionisation energy. Its peak is 13% above that on Hartree–Fock's levels, and its rate at kT = 3 eV is 27% above theirs."}, "in_ωB97M-V": {"dipole_moment_D": 3.15, "mean_polarisability_Å³": 19.8}, "atoms_in_ωB97X-D3(BJ)_Å": "Sn 0.000 0.000 0.000; Cl 0.287 -1.775 -1.437; Cl -2.102 0.827 -0.355; Cl 1.558 1.583 -0.542; C 1.256 -1.241 3.866; C -0.252 -1.591 3.931; C -0.753 -1.452 2.483; N 0.203 -0.504 1.900; C 1.523 -0.925 2.383; H 1.473 -0.358 4.484; H 1.897 -2.061 4.221; H -0.783 -0.884 4.584; H -0.435 -2.603 4.322; H -1.779 -1.062 2.411; H -0.721 -2.435 1.972; H 1.883 -1.833 1.859; H 2.264 -0.126 2.234", "run_times": ["ωB97X-D3(BJ) relaxations of a neutral species, with its vibrations, and its single points in four functionals and with spin–orbit coupling, and its ions at that structure, its Hartree–Fock orbitals and its dipole in small fields, in PySCF (17 atoms): 1,339 s on 8 vCPUs (AMD EPYC).", "ωB97X-D3(BJ) single points of a neutral and its cation, with the neutral's Hartree–Fock orbitals and G0W0 levels, in PySCF (17 atoms): 164 s on 8 vCPUs (AMD EPYC)."]}